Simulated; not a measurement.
{"material": "amorphous Al₂O₃", "defect": "Na in place of Al", "method": "These results are calculated by density functional theory, in the hybrid HSE06 unless a key names another functional. The film is modelled by 6 periodic cells, with no surface, which were chosen from 8 for a low energy and a wide gap. First the learned potential PET-MAD-S 1.6 quenched them from the melt at about 60 K/ps, with springs to keep hot anions from pairing. r²SCAN then aged each by keeping whichever of over 100 local disturbances lowered it, and r²SCAN+rVV10 relaxed it to zero stress. Plain r²SCAN then relaxed its atoms once more. Each site is a random Al atom of a cell. The film only relaxes about the defect, and isn't melted or annealed with it, so an impurity that was there during growth may be bonded otherwise. Our plane-wave PAW DFT code relaxed each charge at fixed volume and spin, first in r²SCAN (500 eV) from distorted starts and from the neighbouring charges' structures, and then in HSE06 (450 eV) from the best of those, at the k-point (¼, ¼, ¼), with Γ too for the band edges. Spin–orbit coupling and zero-point motion are left out. Charged cells have Kumagai and Oba's correction, and vertical levels that of Gake et al., both in our own code, with the film's dielectric constants from perturbation theory in r²SCAN, at Γ in one to three of its cells.", "known_error": "In our tests, mostly on vacancies, H and main-group guests in oxides and nitrides, a site's thermodynamic level in HSE06 moved by 0.05 eV in VASP at the same structures (root mean square), by 0.2 in a cell four times as large, and by 0.2 with 60% more starts, which moved a mean of six sites by 0.1. Most hardly moved, and a few by 1 eV or more. Those starts moved HSE06's vertical levels by 0.4 eV, and formation energies in both HSE06 and r²SCAN by 0.2, apart from two sites in Si₃N₄. Where we compared them, HSE06's gaps of such cells lay from about 1.5 eV under measured ones (SiO₂ and AlN) to about 1 over (Nb₂O₅), so whether a level near an edge is in a real film's gap isn't settled.", "check_against_measurements": "In HSE06, eleven vertical levels in amorphous oxides were 0.9 eV from measured absorption, photoemission and detrapping energies (root mean square), which misses our bar of 0.6, though an absorption also has the attraction that these leave out. The error in a change was 1.2 eV, against 2.1 for predicting none. HSE06's thermodynamic levels in two silicate glasses failed against redox potentials in melts: under 80% of pairs were in order, and changes were worse than predicting none. A melt compensates each charge and these cells don't, and the errors follow the defect's charge, by about 1 eV for each unit.", "definitions": "A level is the Fermi level at which two relaxed charges are equal in energy, whatever barrier lies between them. A vertical level keeps the atoms of its first charge, and has no attraction between electron and hole. Each method's edges are its own highest filled and lowest empty levels of the same cell with nothing added. They can be tail states, and they and the film's own traps can lie on the miscoordinated atoms that a fast quench leaves. U is the level at which a charge gains an electron less that at which it loses one. It is given only at sites where every carrier is on or beside the defect, and the spin on the Na changes in both steps with no bond between anions made or broken, so its mean needn't be the difference of the mean levels. A carrier counts as spread if under about half of it lies in a sphere of 15 atoms' volume. So small a cell can't hold a shallow, hydrogen-like state. A state with no unpaired electron is spin-restricted. Each method has its own state of each charge, which is the lowest that it found, except that one with a spread carrier has to be 0.7 eV lower to count, and one with a carrier trapped elsewhere 0.5 eV. Charges that weren't tried can be lower, as the film itself can trap further carriers. A bond is any contact within 0.45 Å of the covalent radii's sum that no third atom bridges at over 80°. Formation energies have the Fermi level at the method's own valence edge, and exchange atoms with bcc Na and fcc Al. They leave out what the glass itself gained, where undoing the defect shows a gain. If the Na held all the change, its formal valence would be the charge plus 3.", "charges_tried": ["0", "−1", "−2"], "sites": 6, "levels": [{"charges": "0/−1", "above_valence_edge_in_hse06_ev": {"mean": 1.57, "standard_deviation": 0.2, "sites": 6}, "below_conduction_edge_in_hse06_ev": {"mean": 3.89, "standard_deviation": 0.32, "sites": 6}, "above_valence_edge_by_site_in_hse06_ev": [1.42, 1.62, 1.44, 1.48, 1.49, 1.96], "above_valence_edge_where_all_carriers_are_on_or_beside_the_defect_in_hse06_ev": {"mean": 1.59, "standard_deviation": 0.22, "sites": 5}, "above_valence_edge_in_r2scan_ev": {"mean": 0.48, "standard_deviation": 0.2, "sites": 6}, "notes_on_hse06": ["At 5 of the 6 sites the spin changes on the atoms beside the Na, and hardly on the Na itself.", "At 1 of the 6 sites a carrier lies mainly on the film's atoms beyond the defect's first neighbours at charge 0, in a trap that the film has anyway or that the defect made."]}, {"charges": "−1/−2", "above_valence_edge_in_hse06_ev": {"mean": 1.43, "standard_deviation": 0.3, "sites": 6}, "below_conduction_edge_in_hse06_ev": {"mean": 4.03, "standard_deviation": 0.22, "sites": 6}, "above_valence_edge_by_site_in_hse06_ev": [1.65, 1.91, 1.4, 1.13, 1.34, 1.16], "above_valence_edge_in_r2scan_ev": {"mean": 0.78, "standard_deviation": 0.34, "sites": 6}, "notes_on_hse06": ["At all 6 sites the spin changes on the atoms beside the Na, and hardly on the Na itself."]}, {"charges": "0/−2", "above_valence_edge_in_hse06_ev": {"mean": 1.5, "standard_deviation": 0.16, "sites": 6}, "below_conduction_edge_in_hse06_ev": {"mean": 3.96, "standard_deviation": 0.19, "sites": 6}, "above_valence_edge_by_site_in_hse06_ev": [1.54, 1.76, 1.42, 1.3, 1.42, 1.56], "above_valence_edge_where_all_carriers_are_on_or_beside_the_defect_in_hse06_ev": {"mean": 1.52, "standard_deviation": 0.17, "sites": 5}, "above_valence_edge_in_r2scan_ev": {"mean": 0.63, "standard_deviation": 0.15, "sites": 6}, "notes_on_hse06": ["At 1 of the 6 sites a carrier lies mainly on the film's atoms beyond the defect's first neighbours at charge 0, in a trap that the film has anyway or that the defect made."]}], "vertical_levels": [{"from_charge": "−1", "to_charge": "−2", "above_valence_edge_in_hse06_ev": {"mean": 3.67, "standard_deviation": 0.32, "sites": 6}, "below_conduction_edge_in_hse06_ev": {"mean": 1.79, "standard_deviation": 0.35, "sites": 6}, "above_valence_edge_by_site_in_hse06_ev": [3.76, 3.96, 3.08, 3.94, 3.63, 3.66]}, {"from_charge": "−2", "to_charge": "−1", "above_valence_edge_in_hse06_ev": {"mean": 0.52, "sites": 1}, "below_conduction_edge_in_hse06_ev": {"mean": 5.04, "sites": 1}, "above_valence_edge_by_site_in_hse06_ev": [null, 0.52, null, null, null, null], "notes_on_hse06": ["At 5 of the 6 sites there is no value, as a carrier lay away from the defect, the orbital nearest the gap wasn't the defect's, the changed state wasn't found on it, or a calculation failed. The mean leaves such sites out."]}], "states_in_hse06": [{"charge": "0", "sites_by_where_its_carriers_lie": {"on or beside the defect": 5, "some trapped elsewhere in the film": 1}, "sites_where_it_is_the_lowest_of_the_charges_tried_somewhere_in_the_gap": 6, "sites_by_unpaired_electrons": {"0": 5, "2": 1}, "sites_by_element_with_most_spin": {"O": 1}, "sites_with_a_new_bond_between_anions": {"O–O": 5}, "the_guests_spin_and_bonds_are_of": "the 5 of these sites with no carrier elsewhere", "bonds_of_the_added_Na": {"O": {"mean_number": 5.4, "mean_length_angstrom": 2.31}}, "formation_energy_in_r2scan_ev": {"mean": 7.46, "standard_deviation": 0.5, "sites": 6}}, {"charge": "−1", "sites_by_where_its_carriers_lie": {"on or beside the defect": 6}, "sites_where_it_is_the_lowest_of_the_charges_tried_somewhere_in_the_gap": 2, "sites_by_unpaired_electrons": {"1": 6}, "sites_by_element_with_most_spin": {"O": 6}, "spin_on_the_added_Na_where_the_state_has_unpaired_electrons": {"mean": 0.0, "standard_deviation": 0.01, "sites": 6}, "bonds_of_the_added_Na": {"O": {"mean_number": 5.2, "mean_length_angstrom": 2.25}}, "formation_energy_in_r2scan_ev": {"mean": 7.94, "standard_deviation": 0.48, "sites": 6}}, {"charge": "−2", "sites_where_it_is_the_lowest_of_the_charges_tried_somewhere_in_the_gap": 6, "sites_by_unpaired_electrons": {"0": 6}, "bonds_of_the_added_Na": {"O": {"mean_number": 5.2, "mean_length_angstrom": 2.29}}, "formation_energy_in_r2scan_ev": {"mean": 8.72, "standard_deviation": 0.66, "sites": 6}}], "film": {"cells": 6, "atoms_in_a_cell": {"Al": 44, "O": 66}, "atoms_of_all_its_cells_by_number_of_bonds_in_r2scan": {"Al": {"4": 123, "5": 122, "6": 19}, "O": {"2": 13, "3": 342, "4": 41}}, "density_in_r2scan_rvv10_g_per_cm3": 3.18, "static_dielectric_constant_in_r2scan": 7.95, "electronic_dielectric_constant_in_r2scan": 2.79, "gap_in_hse06_ev": 5.46, "gap_in_r2scan_ev": 4.36, "cells_found_to_trap_one_hole_stably_with_nothing_added_in_hse06": "6 of 6", "level_of_that_hole_above_valence_edge_in_hse06_ev": {"mean": 0.62, "standard_deviation": 0.25, "sites": 6}, "cells_found_to_trap_one_electron_stably_with_nothing_added_in_hse06": "0 of 6"}, "run_times": ["a batch of r²SCAN relaxations in our DFT code, 98 runs (110 atoms): 11 to 610 s each on 16 vCPUs (AMD EPYC, Intel Xeon).", "a batch of r²SCAN single points in our DFT code, 6 runs (110 atoms): 9 to 12 s each on 16 vCPUs (AMD EPYC).", "a batch of HSE06 relaxations in our DFT code, 45 runs (110 atoms): 43 to 1,411 s each on 16 vCPUs (AMD EPYC).", "a batch of HSE06 single points in our DFT code, 12 runs (110 atoms): 19 to 545 s each on 16 vCPUs (AMD EPYC)."]}